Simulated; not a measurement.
{"formula": "Cs2NaErCl6", "space_group": "Fm-3m", "property": "Bader charges", "method": {"name": "r²SCAN+rVV10, with Bader's analysis of the density", "program": "our DFT code", "known_error": "In our tests on ten compounds of lanthanides with 4f in the core, our DFT code's charge on the lanthanide was 0.03 to 0.08 e higher than VASP's, and no other element's differed by more."}, "notes": ["A Bader charge is not an oxidation state: in a salt it's usually smaller, and in an alloy it also counts how the atoms share the space.", "Our own script averages the atoms' charges, and gives any maximum of the density on a bond between two like atoms of a non-metal or metalloid to those atoms.", "The remaining notes are on the crystal's structure and ground state.", "Er is calculated as trivalent, with its 4f electrons held in the core, so their moment and levels are left out. Its PAW file is pslibrary's, regenerated with an added f projector that was set by agreement with VASP.", "The gap in r²SCAN+rVV10 is usually too narrow, but the 4f levels that are left out, above all Pr's and Tb's, can really lie inside a wide gap, and make the real one narrower still."], "values": {"mean_charges_e": {"Cs": 0.88, "Na": 0.88, "Er": 2.12, "Cl": -0.79}, "mean_basin_volumes_Å3": {"Cs": 38.1, "Na": 8.6, "Er": 13.8, "Cl": 33.0}}, "structure": {"cell": {"a": 10.59}, "sites": [["Cs", "8c", 0.25, 0.25, 0.25], ["Na", "4a", 0, 0, 0], ["Er", "4b", 0.5, 0.5, 0.5], ["Cl", "24e", 0.2555, 0, 0]], "relaxed_in": "r²SCAN+rVV10", "starting_structure": "a calculated one from the Materials Project"}, "ground_state": {"method": "r²SCAN+rVV10", "program": "our DFT code", "energy_above_hull_meV_per_atom": 0, "magnetic_order_without_4f_moments": "none"}, "run_times": {"this_property": ["Our DFT code, r²SCAN+rVV10 single point with Bader charges (10 atoms, 5×5×5 k-mesh): 9 s on 4 vCPUs (AMD EPYC)."]}}